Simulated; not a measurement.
{"formula": "Cu2AuPS4", "space_group": "I-42m", "property": "second-order optical susceptibility", "method": {"name": "r²SCAN perturbation theory to third order, for the electrons at low frequency with the ions held", "program": "The DFT code, with our own scripts for the figures over directions", "known_error": "In our tests on CdTe, ZnGeP₂, GaAs and ZnO, whose gaps in r²SCAN are under 1.5 eV, the largest entries were 1.2, 1.2, 1.35 and 3.2 times those measured with infrared light (ZnO's by Zu et al., arXiv:2304.14532), and a smaller entry was far rougher."}, "notes": ["The response has local fields but no excitons, and keeps r²SCAN's own gap, which is about 1.1 eV on its k-mesh, though a mesh can miss the band edges.", "d is half of χ⁽²⁾, in Voigt's notation with x, y and z along a, b and c. Symmetry, and Kleinman's at low frequency, gives the entries that aren't listed, and all change sign in the inverted crystal.", "A powder's d is Kurtz and Perry's root mean square over orientations, which ignores phase matching. The largest d is a size, without its sign.", "Copper's filled 3d levels lie too high in r²SCAN, which often makes the gap far too narrow, so the electrons' response may be several times too large.", "The values leave out spin–orbit coupling.", "The remaining notes are on the crystal's structure and ground state.", "r²SCAN puts Cu's and Ag's filled d levels too high, so such a compound's gap is typically 0.6 to 1.1 eV too narrow, and can close."], "caution": "Some of these results are doubtful; see the notes after them.", "structure": {"cell": {"a": 5.42, "c": 9.953}, "sites": [["Cu", "4d", 0, 0.5, 0.25], ["Au", "2a", 0, 0, 0], ["P", "2b", 0, 0, 0.5], ["S", "8i", 0.2173, 0.2173, 0.3738]], "relaxed_in": "r²SCAN", "starting_structure": "a calculated one from the Alexandria database"}, "values": {"powder_d_pm_per_V": 28.4, "largest_d_with_pump_and_harmonic_polarised_alike_pm_per_V": 38.7, "light_polarised_for_that_d": "at θ = 55° from z and φ = 45° from x", "d_pm_per_V": {"d14": -33.5}, "refractive_indices_for_light_polarised": {"across c": 3.165, "along c": 3.017}, "miller_ratio_pm_per_V": 0.043}, "ground_state": {"method": "r²SCAN", "program": "dft", "energy_above_hull_meV_per_atom": 59, "magnetic_order": "none"}, "notes_on_the_results": {"notes": ["Miller's ratio is the powder's d over the cube of the mean linear susceptibility. The run bounds its own numerical error at 0.01 pm/V in an entry of d.", "A polar vibration, at 6i cm⁻¹, is too near zero to tell whether the crystal would distort."]}, "run_times": {"this_property": ["r²SCAN DFPT Raman tensors and χ⁽²⁾ with their ground state (8 atoms, 5×5×5 k-mesh, 9×9×9 k-mesh for the density and further k-points of its own for the field's response): 5.3 min on 16 vCPUs (Intel Xeon)."]}}